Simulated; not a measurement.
{"formula": "CsSb(SO4)2", "space_group": "P2_12_12_1", "property": "orbital make-up of the electronic states", "method": {"name": "r²SCAN, with Löwdin's projections of the states", "program": "our DFT code", "known_error": "In our tests on 61 crystals, our DFT code and VASP agreed within 0.05 eV on a centre and 1 point on a share nine times in ten, but another choice of orbitals often changes a share by 10 to 60% of itself, and typically moves a centre by 0.1 eV, or by 0.3 for an early metal's d and 0.7 for a metal's p."}, "notes": ["Our DFT code projects the states on free atoms' orbitals, made orthogonal by Löwdin's method, and our own script averages over energy, so counts and shares are approximate.", "A shell's centre is the mean energy of the middle 80% of its filled states, over all its element's atoms, and its marks are the means around their 10% and 90% points. Its count includes its share of the bonds, so a formally empty shell has one too.", "What a shell has below the lowest energy that is counted, as in the 2s bands of N, O and F, is left out, so its count can be short.", "Energies are from the valence-band top, and states are counted down to −12 eV, or −17 for Cs 5p and Sb 5s. A shell may have gaps between its marks, so its centre is a mean and needn't be a level. Weight in a distant band can pull a mark far out, and the centre too.", "The shares of the highest filled and the lowest empty state are means over any states that are degenerate with them. Those within 0.3 eV can differ, since a flatter band nearby can outweigh that state.", "The rest of the states lies in shells that aren't named, such as most elements' outer s, or in no orbital, as between the atoms. Most metals' empty p shells aren't projected on, so their neighbours' counts and shares take in part of that weight.", "The empty d shell of Cs isn't projected on, so the other atoms' shares take in part of that weight.", "These states are calculated without spin–orbit coupling, which would split Cs 5p and Sb 5p.", "The remaining notes are on the crystal's structure and ground state.", "The gap in r²SCAN is typically 20 to 30% too narrow, by our tests."], "structure": {"cell": {"a": 5.26, "b": 9.715, "c": 14.987}, "sites": [["Cs", "4a", 0.237, 0.1625, 0.2607], ["Sb", "4a", 0.2092, 0.5098, 0.4805], ["S", "4a", 0.2299, 0.1733, 0.903], ["S", "4a", 0.2367, 0.1548, 0.5851], ["O", "4a", 0.0072, 0.0716, 0.6114], ["O", "4a", 0.0074, 0.8707, 0.3931], ["O", "4a", 0.0319, 0.9316, 0.1175], ["O", "4a", 0.0601, 0.1179, 0.8362], ["O", "4a", 0.1368, 0.1425, 0.9954], ["O", "4a", 0.2184, 0.3318, 0.8932], ["O", "4a", 0.2402, 0.2823, 0.6347], ["O", "4a", 0.2444, 0.8319, 0.9887]], "relaxed_in": "r²SCAN", "starting_structure": "a calculated one from the Materials Project"}, "values": {"filled_shells": {"Cs 5p": {"electrons_per_atom": 6.0, "centre_eV": -5.4, "lower_mark_eV": -6.0, "upper_mark_eV": -4.4}, "Sb 5s": {"electrons_per_atom": 1.7, "centre_eV": -5.71, "lower_mark_eV": -10.8, "upper_mark_eV": -0.2}, "Sb 5p": {"electrons_per_atom": 1.4, "centre_eV": -4.48, "lower_mark_eV": -8.9, "upper_mark_eV": -0.6}, "S 3p": {"electrons_per_atom": 1.2, "centre_eV": -6.17, "lower_mark_eV": -8.1, "upper_mark_eV": -3.7}, "O 2p": {"electrons_per_atom": 4.9, "centre_eV": -3.04, "lower_mark_eV": -7.2, "upper_mark_eV": -0.6}}, "shares_within_0.3_eV_of_the_valence_band_top_percent": {"O 2p": 77, "Sb 5s": 14, "Sb 5p": 6, "the rest": 2}, "shares_within_0.3_eV_of_the_conduction_band_bottom_percent": {"Sb 5p": 71, "O 2p": 13, "S 3p": 2, "the rest": 13}, "shares_of_the_highest_filled_state_percent": {"O 2p": 75, "Sb 5s": 15, "Sb 5p": 7, "the rest": 2}, "shares_of_the_lowest_empty_state_percent": {"Sb 5p": 71, "O 2p": 12, "S 3p": 3, "the rest": 15}}, "ground_state": {"method": "r²SCAN", "program": "our DFT code", "energy_above_hull_meV_per_atom": 0, "magnetic_order": "none"}, "notes_on_the_results": {"notes": ["The highest energy at which Cs 5p holds most of the states is −5.15 eV, with no empty range between that and the next filled states."]}, "run_times": {"this_property": ["Our DFT code, r²SCAN single point with density of states (48 atoms, 45 k-points, 264-point k-mesh for the density of states): 3.9 min on 16 vCPUs (AMD EPYC)."]}}